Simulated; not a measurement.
{"formula": "BaMgGe", "space_group": "P6_3/mmc", "property": "Bader charges", "method": {"name": "r²SCAN, with Bader's analysis of the density", "program": "our DFT code", "known_error": "In our tests on over 100 crystals, our DFT code's and VASP's mean charges of an element differed by 0.01 e in the median, and by about 0.3 e at most, in perchlorates, where our DFT code's match a calculation with all the electrons."}, "notes": ["A Bader charge is not an oxidation state: in a salt it's usually smaller, and in an alloy it also counts how the atoms share the space.", "Our own script averages the atoms' charges, and gives any maximum of the density on a bond between two like atoms of a non-metal or metalloid to those atoms."], "caution": "The crystal's structure or ground state is in some doubt; see the notes after the results.", "values": {"mean_charges_e": {"Ba": 1.22, "Mg": 1.34, "Ge": -2.56}, "mean_basin_volumes_Å3": {"Ba": 30.6, "Mg": 10.7, "Ge": 51.5}}, "structure": {"cell": {"a": 4.722, "c": 9.612}, "sites": [["Ba", "2a", 0, 0, 0], ["Mg", "2c", "1/3", "2/3", 0.25], ["Ge", "2d", "1/3", "2/3", 0.75]], "relaxed_in": "r²SCAN", "starting_structure": "a calculated one from the Alexandria database"}, "ground_state": {"method": "r²SCAN", "program": "our DFT code", "energy_above_hull_meV_per_atom": 89, "magnetic_order": "none"}, "notes_on_the_results": {"notes": ["The remaining notes are on the crystal's structure and ground state.", "The crystal lies 89 meV per atom above another structure of this formula, a measured one (COD 9008328) in space group P4/nmm.", "In r²SCAN, a gap as narrow as this crystal's is often half the real one, or less."]}, "run_times": {"this_property": ["Our DFT code, r²SCAN single point with Bader charges (6 atoms, 256 k-points): 14 s on 4 vCPUs (Intel Xeon)."]}}